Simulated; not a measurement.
{"formula": "Ca2FeWO6", "space_group": "P2_1/c", "property": "magnetic ground state among collinear orders", "method": {"name": "r²SCAN+U (U = 2.5 eV on Fe and 3 eV on W)", "program": "dft", "known_error": "On oxides and halides with a U in our tests, it told rightly whether a magnet has a net moment or is an antiferromagnet in 158 of 184, missed measured ordered moments by 0.3 μB on average, and gave an order to 10 of 11 that really have none. Its competing phases and elements may have used any of our builds. Put on one zero, their energies agreed within 0.13 meV per atom in nine of ten, but about one magnetic run in fifty ended in another state."}, "notes": ["The moments are spins alone, and a site's is that within a sphere whose radius is about 0.4 of its atom's shortest bond.", "A label such as O1 counts that element's sites, in the structure's order.", "The values with spin–orbit coupling rest on a further run, with no atom moved and the spins started along c. All the others leave it out.", "In our tests on oxides, the gap in r²SCAN with a U missed measured ones by 0.5 eV on average, and was about as often too wide as too narrow."], "caution": "Some of these results are doubtful; see the notes after them.", "structure": {"cell": {"a": 5.445, "b": 5.675, "c": 9.448, "beta": 126.05}, "sites": [["Ca", "4e", 0.2629, 0.0599, 0.7473], ["Fe", "2a", 0, 0, 0], ["W", "2d", 0.5, 0, 0.5], ["O", "4e", 0.1588, 0.0317, 0.2576], ["O", "4e", 0.261, 0.6847, 0.0471], ["O", "4e", 0.3723, 0.2181, 0.0528]], "relaxed_in": "r²SCAN+U (U = 2.5 eV on Fe and 3 eV on W)", "starting_structure": "a calculated one from the Materials Project"}, "values": {"magnetic_order": "antiferromagnetic", "kind_of_order_is_decided_in_this_method": true, "net_moment_μB_per_formula_unit": 0.0, "site_moments_μB": {"Fe": [3.44, -3.44], "O1": [0.03, -0.03]}, "with_spin_orbit": {"sizes_of_spin_moments_μB": {"Fe": 3.44}}, "without_it_on_the_same_k_points": {"sizes_of_spin_moments_μB": {"Fe": 3.44}}, "list_of_orders": [{"order": "the ground state's order (spins opposed in all of the Fe–Fe pairs at 5.45 Å, none at 5.51 Å and none at 5.67 Å)", "energy_meV_per_magnetic_atom": -7.2}, {"order": "spins opposed in 1/3 of the Fe–Fe pairs at 5.45 Å, all at 5.51 Å and none at 5.67 Å", "energy_meV_per_magnetic_atom": -6.5}, {"order": "spins opposed in 2/3 of the Fe–Fe pairs at 5.45 Å, half at 5.51 Å and none at 5.67 Å", "energy_meV_per_magnetic_atom": -5.2}, {"order": "spins opposed in 1/3 of the Fe–Fe pairs at 5.45 Å, half at 5.51 Å and all at 5.67 Å", "energy_meV_per_magnetic_atom": -4.7}, {"order": "parallel spins", "energy_meV_per_magnetic_atom": 0}]}, "ground_state": {"method": "r²SCAN+U", "program": "dft", "energy_above_hull_meV_per_atom": 0}, "notes_on_the_results": {"notes": ["By their coarse meshes of k-points, the list's energies can be several meV off.", "The lowest calculated mixture of competing phases rests on the fitted energy of Fe, with which that metal's compounds are usually off by 0.1 eV for each of its atoms, and seldom by over 0.3. Alloys and other metal-rich compounds of Fe are left out in r²SCAN+U, and one of them might lower the mixture.", "Spins are opposed in all of the Fe–Fe pairs at 5.45 Å and in none at 5.51 Å. The spins form alternating (100) layers, 4.4 Å apart.", "This is the lowest state found from nine collinear starts. The list's distances and energies, per Fe, are from rougher runs with fewer k-points, on the structure relaxed from parallel spins. With the full k-points, and relaxed only where that promised a gain, this state lies 7.2 meV per Fe below parallel spins. Relaxing this order promised next to no gain, so its structure is the one to which the parallel start relaxed. The list leaves out further states, from −2.8 up.", "The electrons with a U may settle in several states, and this is the lowest that a search found in this cell."]}}